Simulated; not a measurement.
{"film": "amorphous In–Ga oxide (In:Ga = 3:1)", "defect": "an oxygen vacancy", "method": "Plane-wave PAW DFT in VASP 6.6.1, with the potentials In_d, Ga_d_GW, Zn, O and H, at 450 eV, in a periodic amorphous cell of about 72 metal atoms, made self-consistent at the one k-point (¼, ¼, ¼). Each run begins with a rough one in PBEsol, which in a charged cell gives a BRMIX warning, as it starts from neutral atoms. Every run is a single point at a structure that r²SCAN relaxed in our DFT code, in a cell that a learned potential had quenched. A defect's structure is a minimum from a search about one site. It needn't be the lowest there, nor its charge the stable one. The cell has one defect for about 100 O, and a uniform background cancels any charge. Its O are matched to the perfect film's by the least movement, which also names any vacant site, and a distance from the defect is from the nearest of that site and its H. The O K edge is the absorption of X-rays by one O's 1s electron, in the dipole approximation, as the mean of three polarisations. The cell is made self-consistent, without spin, with a whole 1s electron or half of one taken from that O and from the cell, in the meta-GGA r²SCAN or LAK. With that density held, the empty levels are found at four special k-points. A line's energy is its level, plus the cost in total energy of the whole hole in the same functional, plus one constant for each method, which puts crystalline ZnO's highest peak at 537.6 eV, the median of seven published spectra, which span 1.1 eV. Lines are Gaussians, 1 eV wide at half height, and there are no vibrations or excitations of a second electron. Everything is for 528 to 548 eV. The edge is where the cross-section first reaches 0.25 Mb, the mean energy is weighted by it, and a peak is a maximum that stands out by 3% of the highest. An initial-state shift is the depth of r²SCAN's 1s level with no hole, less the mean in the perfect cell. For that, the levels of the half of the atoms that lie furthest from the defect are aligned with the perfect cell's. The O is the hydroxyl's, or at a vacancy the one within 4 Å whose level the vacancy changes most, up or down. It's compared with the O at the same site of the perfect film. A film's spectrum would be the mean over all its O. The initial-state shifts aren't corrected for the charged defect's periodic images or background. In, Ga and Zn count as bonded to O within 2.65, 2.35 and 2.5 Å, and to H within 2.45, 2.2 and 2.25, and H to O within 1.3.", "film's_making": "The film is modelled by 8 cubic, periodic and stoichiometric cells of 180 atoms, with no surface and no hydrogen of their own. A learned potential cooled each from a melt, at 10 K/ps from 1,900 to 700 K, at no pressure. r²SCAN relaxed the cells to zero pressure, though a cube keeps a shear stress of about 1 GPa, and aged them: it put a vacancy (neutral, and +2) or a proton at each O, or a hydride beside each metal atom, relaxed, undid that and relaxed again, and kept any form that was over 0.04 eV lower with no O–O or metal–metal bond. A wider search can still find lower ones. A sputtered or ALD film isn't made so, and its structure may differ.", "known_errors": "At three sites in r²SCAN with a whole hole, a 3×3×3 mesh in place of the four k-points changed the cross-section by 1% on average, and moved the edge and peaks by at most 0.1 eV, though a faint peak can come or go. No larger cell was tried, and no second code has repeated a spectrum.", "lab_check": "Six measured peaks of crystalline β-Ga₂O₃, In₂O₃ and Mg(OH)₂ were compared with our nearest ones. On the scale that we had fixed beforehand, from the highest peaks of ZnO and MgO, r²SCAN's with a whole hole were 1.0 eV off on average, or 30% of the peaks' spacing, which misses our bar of 15%. That matched different peaks of MgO, so after seeing the spectra we set the scale here on ZnO alone. On it the miss is 0.5 eV (15%) with a whole hole in either functional, which is no fresh test. Half a hole does as well on the oxides, but gives no separate first peak in the hydroxide. The heights weren't checked, and we found no measured spectrum of a film like these or of a defect.", "series": "O K edges: oxygen vacancies in amorphous In–Ga oxide (In:Ga = 3:1)", "cell": {"name": "cell 7, site 99", "atoms_with_no_defect": "In54 Ga18 O108", "side_Å": 13.26, "film's_density_g/cm³": 6.51}, "charge": "+2", "metals_about_the_vacant_site_in_the_perfect_film": "In3", "atoms_within_4_Å_of_the_defect_or_described_below,_by_their_numbers_in_this_cell,_xyz_in_Å": "the vacant site: 0.00 0.00 0.00; O 82: 1.77 0.74 -0.49; In 42: 1.85 -1.00 0.55; In 12: 0.18 1.58 -1.65; O 175: -1.67 0.52 -1.57; In 36: -1.93 -1.35 -0.62; O 99: 1.41 -0.29 2.43; O 173: -0.67 -2.14 -2.15; O 150: -1.37 -2.78 0.75; O 100: 1.43 -2.86 -0.33; O 166: 0.84 3.29 -0.44; O 135: -1.47 2.86 1.34; Ga 63: 0.30 -1.54 3.29; O 80: -3.48 -0.84 0.68; O 154: -1.46 -1.19 3.19; O 145: 1.49 0.80 -3.35; Ga 61: 0.22 -3.71 0.84; In 19: 2.97 2.46 -0.03; In 34: -1.18 -0.82 -3.68", "about_this_form": ["A wider search in r²SCAN has since found a lower form at this site and charge.", "The film doesn't go back once this defect is undone, so its changes include a lasting rearrangement."], "O": "atom 175", "is": "the most changed O within 4 Å", "neighbours_(and_how_many_O_each_metal_has)": "In at 2.11 Å (5 O), In at 2.14 Å (5 O), In at 2.25 Å (5 O), In at 2.55 Å (5 O)", "from_the_defect_Å": 2.35, "in_the_perfect_film": "In at 2.10 Å (5 O), In at 2.20 Å (5 O), In at 2.24 Å (5 O), In at 2.36 Å (6 O)", "moved_from_there_Å": 0.34, "initial-state_shift_in_r²SCAN_eV": 1.01, "of_which_the_change_from_the_perfect_film_eV": 0.78, "absorption_in_the_perfect_film": {"cross-section_in_Mb_at_every_0.5_eV_from_528_eV": {"r²SCAN, whole hole": "0.00 0.00 0.00 0.00 0.01 0.03 0.08 0.24 0.57 0.94 1.18 1.26 1.05 0.70 0.57 0.55 0.48 0.45 0.43 0.46 0.56 0.65 0.68 0.70 0.66 0.58 0.51 0.45 0.42 0.38 0.34 0.31 0.27 0.27 0.27 0.26 0.25 0.28 0.32 0.36 0.38", "r²SCAN, half a hole": "0.00 0.00 0.00 0.01 0.02 0.06 0.14 0.30 0.53 0.86 1.25 1.45 1.24 0.88 0.76 0.68 0.57 0.53 0.52 0.60 0.73 0.77 0.80 0.80 0.76 0.70 0.66 0.62 0.57 0.49 0.42 0.36 0.33 0.33 0.30 0.28 0.29 0.32 0.36 0.39 0.40", "LAK, whole hole": "0.00 0.00 0.00 0.00 0.01 0.04 0.10 0.27 0.61 0.95 1.16 1.21 1.02 0.70 0.58 0.53 0.45 0.42 0.40 0.43 0.53 0.62 0.65 0.66 0.61 0.55 0.50 0.45 0.42 0.39 0.35 0.32 0.28 0.27 0.27 0.25 0.25 0.28 0.32 0.36 0.39"}, "peaks_in_eV_(and_Mb)": {"r²SCAN, whole hole": "533.4 (1.26), 539.4 (0.70)", "r²SCAN, half a hole": "533.5 (1.45), 539.2 (0.81)", "LAK, whole hole": "533.4 (1.22), 539.4 (0.66)"}, "edge_eV": {"r²SCAN, whole hole": 531.51, "r²SCAN, half a hole": 531.38, "LAK, whole hole": 531.45}, "mean_energy_eV": {"r²SCAN, whole hole": 538.01, "r²SCAN, half a hole": 538.09, "LAK, whole hole": 538.0}}, "absorption_with_the_defect": {"cross-section_in_Mb_at_every_0.5_eV_from_528_eV": {"r²SCAN, whole hole": "0.00 0.00 0.00 0.00 0.01 0.04 0.11 0.24 0.64 1.15 1.44 1.36 1.00 0.70 0.58 0.58 0.57 0.53 0.46 0.41 0.42 0.45 0.46 0.45 0.43 0.43 0.40 0.36 0.34 0.34 0.33 0.30 0.31 0.31 0.31 0.32 0.35 0.41 0.43 0.42 0.43", "r²SCAN, half a hole": "0.00 0.00 0.00 0.00 0.02 0.06 0.15 0.33 0.60 0.95 1.43 1.67 1.35 0.96 0.83 0.80 0.77 0.65 0.55 0.54 0.57 0.59 0.57 0.55 0.54 0.52 0.46 0.42 0.42 0.40 0.37 0.37 0.35 0.33 0.35 0.37 0.39 0.43 0.44 0.46 0.47", "LAK, whole hole": "0.00 0.00 0.00 0.00 0.01 0.07 0.13 0.28 0.71 1.20 1.41 1.27 0.93 0.68 0.59 0.58 0.55 0.50 0.43 0.39 0.39 0.42 0.44 0.44 0.41 0.40 0.38 0.35 0.32 0.32 0.31 0.30 0.31 0.32 0.31 0.32 0.35 0.40 0.43 0.42 0.43"}, "peaks_in_eV_(and_Mb)": {"r²SCAN, whole hole": "533.1 (1.46), 539.0 (0.46)", "r²SCAN, half a hole": "533.4 (1.67), 538.5 (0.59)", "LAK, whole hole": "533.0 (1.41), 539.1 (0.44)"}, "edge_eV": {"r²SCAN, whole hole": 531.51, "r²SCAN, half a hole": 531.32, "LAK, whole hole": 531.44}, "mean_energy_eV": {"r²SCAN, whole hole": 537.92, "r²SCAN, half a hole": 537.88, "LAK, whole hole": 537.86}}, "change_from_the_perfect_film_eV": {"edge": {"r²SCAN, whole hole": 0.0, "r²SCAN, half a hole": -0.06, "LAK, whole hole": -0.01}, "mean energy": {"r²SCAN, whole hole": -0.09, "r²SCAN, half a hole": -0.21, "LAK, whole hole": -0.14}}, "run_times": ["r²SCAN ground state, with core levels and field gradients, in VASP, 2 runs (179 to 180 atoms): 654 to 717 s each on 16 vCPUs (Intel Xeon).", "r²SCAN single point with a core hole, and its absorption at that density, in VASP, 2 runs (179 to 180 atoms): 2,563 to 2,692 s each on 16 vCPUs (Intel Xeon).", "r²SCAN single point with half a core hole, and its absorption at that density, in VASP, 2 runs (179 to 180 atoms): 2,679 to 2,858 s each on 16 vCPUs (AMD EPYC).", "LAK single point with a core hole, and its absorption at that density, in VASP, 2 runs (179 to 180 atoms): 1,749 to 2,546 s each on 16 vCPUs (Intel Xeon).", "LAK ground state, with core levels and field gradients, in VASP, 2 runs (179 to 180 atoms): 831 to 1,043 s each on 16 vCPUs (AMD EPYC, Intel Xeon)."]}